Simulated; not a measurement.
{"formula": "Ba12SrCa3Ru8O36", "space_group": "P-3m1", "property": "relaxed structure and formation energy", "method": {"name": "r²SCAN", "program": "dft", "known_error": "On oxides and halides in our tests, it missed measured formation enthalpies by 0.07 eV per atom and volumes by 1% on average. Its competing phases and elements may have used any of our builds. Put on one zero, their energies agreed within 0.13 meV per atom in nine of ten, but about one magnetic run in fifty ended in another state."}, "notes": ["The hull is built from a list of measured and predicted phases of these elements, in the same method. Most of those were relaxed by a learned potential and then loosely by DFT, which in a few left the potential's cell as it was.", "In our tests the cohesive energies of 22 transition metals missed by 0.4 eV per atom on average, and a compound carries its elements' errors in proportion.", "A label such as Ba1 counts that element's sites, in the structure's order.", "Our list of phases has no other structure of this formula, so none was compared.", "The relaxed crystal is itself among the listed phases, one from the Materials Project.", "The calculation leaves out spin–orbit coupling, which is strong on Ru, and can change or remove the moments, and with them the order and any gap.", "r²SCAN can choose the wrong magnetic order, or give one to a crystal that really has none."], "caution": "Some of these results are doubtful; see the notes after them.", "structure": {"cell": {"a": 5.91, "c": 29.645}, "sites": [["Ba", "2c", 0, 0, 0.1307], ["Ba", "2c", 0, 0, 0.377], ["Ba", "2d", "1/3", "2/3", 0.0614], ["Ba", "2d", "1/3", "2/3", 0.2078], ["Ba", "2d", "1/3", "2/3", 0.5469], ["Ba", "2d", "1/3", "2/3", 0.6992], ["Sr", "1a", 0, 0, 0], ["Ca", "1b", 0, 0, 0.5], ["Ca", "2c", 0, 0, 0.2539], ["Ru", "2d", "1/3", "2/3", 0.332], ["Ru", "2d", "1/3", "2/3", 0.422], ["Ru", "2d", "1/3", "2/3", 0.824], ["Ru", "2d", "1/3", "2/3", 0.9147], ["O", "6i", 0.178, 0.822, 0.2981], ["O", "6i", 0.178, 0.822, 0.4559], ["O", "6i", 0.1782, 0.8218, 0.79], ["O", "6i", 0.1771, 0.8229, 0.9473], ["O", "6i", 0.4845, 0.5155, 0.377], ["O", "6i", 0.4853, 0.5147, 0.8688]], "relaxed_in": "r²SCAN", "before_relaxation": {"source": "a calculated one from the Materials Project", "space_group": "P-3m1", "cell": {"a": 5.988, "c": 30.205}, "sites": [["Ba", "2c", 0, 0, 0.1277], ["Ba", "2c", 0, 0, 0.3754], ["Ba", "2d", "1/3", "2/3", 0.0565], ["Ba", "2d", "1/3", "2/3", 0.2017], ["Ba", "2d", "1/3", "2/3", 0.55], ["Ba", "2d", "1/3", "2/3", 0.6995], ["Sr", "1a", 0, 0, 0], ["Ca", "1b", 0, 0, 0.5], ["Ca", "2c", 0, 0, 0.2513], ["Ru", "2d", "1/3", "2/3", 0.3293], ["Ru", "2d", "1/3", "2/3", 0.4214], ["Ru", "2d", "1/3", "2/3", 0.8265], ["Ru", "2d", "1/3", "2/3", 0.9181], ["O", "6i", 0.1762, 0.8238, 0.2962], ["O", "6i", 0.1759, 0.8241, 0.4546], ["O", "6i", 0.1759, 0.8241, 0.7936], ["O", "6i", 0.1772, 0.8228, 0.9504], ["O", "6i", 0.4839, 0.5161, 0.3754], ["O", "6i", 0.4851, 0.5149, 0.8721]]}}, "values": {"formation_energy_eV_per_atom": -2.362, "energy_above_hull_meV_per_atom": 0, "cohesive_energy_eV_per_atom": 5.45, "band_gap_eV": 1.38, "density_g_per_cm3": 6.0, "volume_Å3_per_atom": 14.94, "magnetic_order": "antiferromagnetic", "kind_of_order_is_decided_in_this_method": true, "net_moment_μB_per_formula_unit": 0.0, "dimensions_of_bonding": 3, "is_polar": false, "nearest_neighbours_Å": {"Ru–O": 1.87, "Ca–O": 2.24, "Sr–O": 2.39, "Ba–O": 2.78}, "neighbours": {"Ba1 and Ba2": "12 O at 2.94 to 2.98 Å [BaO₁₂ anticuboctahedron]", "Ba3": "9 O (3 at 2.78 and 6 at 2.97 Å)", "Ba4, Ba5 and Ba6": "12 O at 2.93 to 3.13 Å [BaO₁₂ cuboctahedron]", "Sr": "6 O at 2.39 Å [SrO₆ octahedron, angles 82 to 98°]", "Ca1 and Ca2": "6 O at 2.24 Å [CaO₆ octahedron]", "Ru1, Ru2, Ru3 and Ru4": "6 O at 1.87 to 2.07 Å [RuO₆ octahedron, uneven bonds, angles 81 to 96°]", "O1, O2 and O3": "1 Ru at 1.88 Å, 1 Ca at 2.24 Å and 4 Ba at 2.96 to 3.13 Å", "O4": "1 Ru at 1.87 Å, 1 Sr at 2.39 Å and 3 Ba (1 at 2.94 and 2 at 2.97 Å)", "O5 and O6": "2 Ru at 2.04 to 2.07 Å (82° apart) and 4 Ba at 2.78 to 2.96 Å"}, "shortest_distances_of_other_pairs_Å": {"Ru–Ru": 2.67, "Ba–Ru": 3.49, "Ba–Ca": 3.65, "Ba–Sr": 3.87, "Ba–Ba": 3.98}, "lowest_mixture_of_other_formulas": [{"formula": "Ba3CaRu2O9", "space_group": "P6_3/mmc", "share_of_atoms": 0.75, "formation_energy_eV_per_atom": -2.377, "structure_is_from": "the Materials Project"}, {"formula": "Ba3SrRu2O9", "space_group": "C2/c", "share_of_atoms": 0.25, "formation_energy_eV_per_atom": -2.318, "structure_is_from": "the Materials Project"}], "energy_above_that_mixture_meV_per_atom": 0}, "notes_on_the_results": {"notes": ["DFT reaches this structure both by itself and after a learned potential has taken the relaxation's first steps. No distortion of lower symmetry was looked for, except any that an order of spins or orbitals brings, so the crystal may be unstable against one.", "Through its 9 to 12 O, each Ba shares faces with 4 to 7 Ba, 0 to 1 Sr, 0 to 3 Ca and 3 to 6 Ru, edges with 0 to 3 Sr, and corners with 6 to 12 Ba and 0 to 3 Ru. Through its 6 O, Sr shares faces with 2 Ba, edges with 6 Ba, and corners with 6 Ru. Through its 6 O, each Ca shares faces with 8 Ba, and corners with 6 Ru. Through their 6 O, Ru1 to Ru3 each share faces with 7 Ba and 1 Ru, and corners with 3 Ba and 3 Ca. Through its 6 O, Ru4 shares faces with 6 Ba and 1 Ru, and corners with 3 Ba and 3 Sr.", "The formation energy is relative to bcc Ba, fcc Sr (ferromagnetic in r²SCAN, unlike the real metal; the moments lower that metal by about 8 meV per Sr atom), fcc Ca, hcp Ru and O₂ molecules.", "Whether the band gap is direct is left open, since the calculated cell is nearly 2 copies of a smaller one, whose bands it folds together.", "Without a U, the gap in r²SCAN of a compound with moments on an open d shell can be several times too narrow."]}, "run_times": {"relaxation_and_ground_state": ["The learned potential PET-MAD, first guess at the structure, which DFT may not use (60 atoms): 27 s on 4 vCPUs (AMD EPYC).", "r²SCAN single point, 124 runs: from 10 s (60 atoms, 25 k-points, spin-polarised, light settings) to 5.7 min (120 atoms, 36 k-points, spin-polarised, light settings) on 16 vCPUs, summing to 2.8 h.", "r²SCAN relaxation, 17 runs: from 29 s (60 atoms, 16 k-points, spin-polarised, 6 steps) to 4.6 min (120 atoms, 15 k-points, spin-polarised, 11 steps) on 16 vCPUs, summing to 27 min.", "r²SCAN single point with band energies, 2 runs (60 atoms, 96 k-points, spin-polarised): 3.2 min (bands at 26 k-points) and 7.5 min (bands at 39 k-points) on 16 vCPUs (Intel Xeon).", "Together these used 55 vCPU-hours."]}}